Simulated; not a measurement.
{"formula": "RbPbCo2Cl8", "space_group": "R-3", "property": "relaxed structure and formation energy", "method": {"name": "r²SCAN+U+rVV10 (U = 2.3 eV on Co)", "program": "dft", "known_error": "On oxides and halides with a U in our tests, it missed measured formation enthalpies by 0.03 eV per atom and volumes by 2% on average. Its competing phases and elements may have used any of our builds. Put on one zero, their energies agreed within 0.13 meV per atom in nine of ten, but about one magnetic run in fifty ended in another state."}, "notes": ["A learned potential took the relaxation's first steps, and DFT finished it. No distortion of lower symmetry was looked for, except any that an order of spins or orbitals brings, so the crystal may be unstable against one.", "The values with spin–orbit coupling rest on a further run, with no atom moved and the spins started along c. All the others leave it out. In our tests on four compounds of Pb, formation energies lay 0.12 eV per atom below measured enthalpies on average without the coupling, and 0.03 below with it.", "The hull is built from a list of measured and predicted phases of these elements, in the same method. Most of those were relaxed by a learned potential and then loosely by DFT, which in a few left the potential's cell as it was.", "The energies of the metals with a U, and of O₂, F₂ and Cl₂, each have a shift that is fitted to measured formation enthalpies.", "The states at the Fermi level are averaged over about 0.1 eV.", "A label such as Cl1 counts that element's sites, in the structure's order.", "The formation energy is relative to bcc Rb, fcc Pb, Co's fitted energy and Cl₂'s fitted energy.", "Our list of phases has no other structure of this formula, so none was compared.", "r²SCAN+U+rVV10 can choose the wrong magnetic order, or give one to a crystal that really has none."], "caution": "Some of these results are doubtful; see the notes after them.", "structure": {"cell": {"a": 6.416, "c": 27.098}, "sites": [["Rb", "3a", 0, 0, 0], ["Pb", "3b", 0, 0, 0.5], ["Co", "6c", 0, 0, 0.2527], ["Cl", "6c", 0, 0, 0.3338], ["Cl", "18f", -0.0142, 0.3495, 0.4414]], "relaxed_in": "r²SCAN+U+rVV10 (U = 2.3 eV on Co)", "before_relaxation": {"source": "a calculated one from the Alexandria database", "space_group": "R-3", "cell": {"a": 6.607, "c": 28.874}, "sites": [["Rb", "3a", 0, 0, 0], ["Pb", "3b", 0, 0, 0.5], ["Co", "6c", 0, 0, 0.2516], ["Cl", "6c", 0, 0, 0.3269], ["Cl", "18f", 0.004, 0.3594, 0.4401]]}}, "values": {"formation_energy_eV_per_atom": -1.19, "energy_above_hull_meV_per_atom": 99, "band_gap_eV": 0.0, "states_at_fermi_level_per_eV_per_atom": 0.42, "unenhanced_sommerfeld_coefficient_mJ_per_K2_per_mol_of_atoms": 0.99, "density_g_per_cm3": 3.58, "volume_Å3_per_atom": 26.83, "magnetic_order": "ferromagnetic", "kind_of_order_is_decided_in_this_method": false, "net_moment_μB_per_formula_unit": 6.69, "formation_energy_with_spin_orbit_eV_per_atom": -1.165, "band_gap_with_spin_orbit_eV": 0.0, "states_at_fermi_level_with_spin_orbit_per_eV_per_atom": 0.41, "dimensions_of_bonding": 3, "is_polar": false, "nearest_neighbours_Å": {"Co–Cl": 2.2, "Pb–Cl": 2.79, "Rb–Cl": 3.54}, "neighbours": {"Rb": "12 Cl (6 at 3.54 and 6 at 3.70 Å) [RbCl₁₂ cuboctahedron]", "Pb": "6 Cl at 2.79 Å [PbCl₆ octahedron]", "Co": "4 Cl (1 at 2.20 and 3 at 2.26 Å) [CoCl₄ tetrahedron]", "Cl1": "1 Co at 2.20 Å and 3 Rb at 3.70 Å", "Cl2": "1 Co at 2.26 Å, 1 Pb at 2.79 Å (Co–Cl–Pb 120°) and 1 Rb at 3.54 Å"}, "lowest_mixture_of_other_formulas": [{"formula": "CoCl2", "space_group": "R-3m", "share_of_atoms": 0.5, "formation_energy_eV_per_atom": -1.06, "structure_is_from": "the Materials Project"}, {"formula": "Rb2PbCl6", "space_group": "Fm-3m", "share_of_atoms": 0.375, "formation_energy_eV_per_atom": -1.559, "structure_is_from": "the Materials Project"}, {"formula": "PbCl2", "space_group": "Pnma", "share_of_atoms": 0.125, "formation_energy_eV_per_atom": -1.389, "structure_is_from": "the Materials Project"}], "energy_above_that_mixture_meV_per_atom": 99}, "notes_on_the_results": {"notes": ["Through its 6 Cl, Pb shares corners with 6 Co. Through its 4 Cl, Co shares corners with 3 Pb. That count leaves out Rb.", "The magnetic order is undecided, since the lowest states are too close to rank with confidence.", "Occupations of the d shells' natural orbitals, out of 1 for each spin, with U = 2.3 eV on Co: Co, majority 1.00 × 2, 0.99 × 3 and minority 0.94 × 2, 0.15, 0.12 × 2.", "The electrons with a U may settle in several states, and this is the lowest that a search found in this cell.", "Its Fermi level lies about 0.2 eV below a gap of about 2.7 eV, with 1 hole between them for every 12 atoms.", "The crystal comes out as a metal with its U, which suits insulators: a U favours moments, and an order of charges or orbitals that would open a gap can be missed."]}, "run_times": {"relaxation_and_ground_state": ["The learned potential PET-OMat, first guess at the structure, which DFT may not use (12 atoms): 9 s on 4 vCPUs (Intel Xeon).", "r²SCAN+U+rVV10 single point (12 atoms, 32 k-points, spin-polarised): 39 s on 4 vCPUs (AMD EPYC).", "r²SCAN+U+rVV10 search for the lowest filling of the orbitals, 2 runs (12 atoms, spin-polarised, light settings): 29 s (12 k-points) and 5.0 min (16 k-points) on 4 vCPUs (AMD EPYC).", "r²SCAN+U+rVV10 single point, 5 runs (12 atoms, spin-polarised): from 11 s (18 k-points, light settings) to 4.0 min (32 k-points) on 4 vCPUs, summing to 8.8 min.", "r²SCAN+U+rVV10 single point, 14 runs: from 6 s (12 atoms, 100 k-points, light settings) to 3.9 min (24 atoms, 192 k-points, spin-polarised) on 16 vCPUs, summing to 11 min.", "r²SCAN+U+rVV10 relaxation, 5 runs (spin-polarised): from 62 s (12 atoms, 140 k-points, 4 steps) to 2.8 min (24 atoms, 192 k-points, 2 steps) on 16 vCPUs (Intel Xeon), summing to 8.1 min.", "r²SCAN+U+rVV10 single point with band energies, 2 runs (12 atoms, 384 k-points, spin-polarised): 74 s (bands at 52 k-points) and 4.9 min (bands at 379 k-points) on 16 vCPUs (Intel Xeon).", "r²SCAN+U+rVV10 single point with density of states (12 atoms, 75 k-points, 600-point k-mesh for the density of states, spin-polarised): 55 s on 16 vCPUs (Intel Xeon).", "r²SCAN+U+rVV10+SOC single point with density of states (12 atoms, 75 k-points, 600-point k-mesh for the density of states): 3.4 min on 16 vCPUs (Intel Xeon).", "Together these used 8.9 vCPU-hours."]}}